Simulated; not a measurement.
{"material": "amorphous SiO₂/largely crystalline HfO₂ with an oxide layer of 50% Lu and 50% Sr", "family": "dipole layers between amorphous silica and largely crystalline hafnia", "design": {"dopant": "Sr", "codopant": "Lu", "share": 50}, "added_cations_1e14_per_cm2": {"Lu": 3.63, "Sr": 3.63}, "method": "Learned potentials made this structure. NEP89 quenched the two films, and PET-MAD relaxed them, and then, with every mass set to 25 u, melted the middle of the stack at 5000 K, held it at 3200 K for 4.5 ps, cooled it to 1400 K in 9 ps and then to 100 K, and relaxed it. r²SCAN at 500 eV (PAW, Γ point, dipole correction) then relaxed it for up to 12 steps, towards 0.12 eV/Å. Atoms tagged 0 stayed where the potentials put them, and those tagged 2 moved as one body. The undoped stacks' and crystalline oxides' values were calculated beforehand in the DFT code, with the same PAW files. A threshold shift is the vacuum step of a blank, which is the same stack with a layer of HfO₂, less this stack's.", "check_against_measurements": "This method missed its check: for six elements, differences between mean shifts were 0.32 V off, where 0.25 was allowed and predicting no change gives 0.44. That supports a large change's direction, and not its size. The other quantities are unchecked. No measured shift was compared for Lu. Measured with Sr alone, in other stacks: the most negative of five caps of unknown dose (Kirsch et al., Applied Physics Letters, 2008), whose shifts were 0.25 to 0.6 V in size (Sivasubramani et al., VLSI Symposium 2007).", "limits": "There is no silicon channel, gate metal or fixed charge, and the layer was put at the interface by hand. The potentials have no explicit long-range electrostatics. PET-MAD's energies favour large dipoles more than r²SCAN's do, so it probably exaggerates differences between layers. The slab's free faces can set its gap. The melt's height is fixed by an assumed volume for each oxide, which the added thickness mostly repeats.", "note": "This is one small glass. Its step scatters from glass to glass by 0.6 to 1.2 V, depending on the layer, so only the mean of many is a prediction. A state's shares are as the DFT code divides it among the atoms, and another division would give other shares.", "zero_of_the_shifts": "The blank only adds HfO₂ to HfO₂, which should shift nothing, yet its vacuum step lies 0.26 ± 0.05 V from that of the stack with no layer, for an unknown cause. So the zero of these shifts is unsure by about that much, and those from the blank were mostly more negative than the measured ones.", "threshold_shift_of_all_cells_V": {"mean": -0.801, "standard_error": 0.08, "cells": 128, "mean_from_the_stack_with_no_layer": -0.537}, "r2SCAN": {"vacuum_step_hafnia_less_silica_eV": -0.72, "slab_gap_eV": 4.291, "highest_filled_state_shares": {"Si": 0.0, "O": 0.9, "Hf": 0.01, "Sr": 0.01, "Lu": 0.08}, "lowest_empty_state_shares": {"Si": 0.07, "O": 0.6, "Hf": 0.04, "Sr": 0.08, "Lu": 0.21}, "threshold_shift_V": -1.302, "largest_force_left_eV_per_angstrom": 0.322, "dopants": {"Lu": {"effective_coordination_number": 4.77, "oxygen_bond_angstrom": 2.187, "share_of_its_oxygens_on_Si": 0.62, "share_of_its_oxygens_on_Hf": 0.44}, "Sr": {"effective_coordination_number": 5.24, "oxygen_bond_angstrom": 2.539, "share_of_its_oxygens_on_Si": 0.72, "share_of_its_oxygens_on_Hf": 0.33}}, "Si_O_Si_bridges": 40, "oxygens_on_one_Si": 16, "O_O_bonds": 0}, "structure_from_the_learned_potentials": {"cell_angstrom": [10.5, 10.5, 29.0], "elements": "Si O Si O Si O Si Si O O O Si O Si O O O Si O O O O Si O Si O O O O Si O O O O O O Si Si Si Si Si O O O O O Si O O O O O O O O O Si O O O Si Si O O O Si O Si O O Si Si O O Hf Hf O O Hf O Hf O O O O Hf Hf O Hf O Hf O O Hf O O O O O Hf O Hf O O O O Hf O O O O Hf O O Hf O O Hf Hf O O Hf O Hf Hf O Hf O O O Hf O O O Hf O O O O O O Hf Hf O Sr Sr O O O O O Lu O O Sr Lu O Lu Lu Sr O O", "tags": "010100001111110111111101100110010010111010000111100000100001010011010010121221122121122112221112211121211111221211112211122212121221221222121222111111111111111111", "positions_angstrom": [[3.743, 9.258, 7.259], [0.808, 5.229, 16.072], [0.996, 9.025, 6.418], [5.493, 1.809, 11.007], [5.669, 6.847, 7.425], [3.729, 0.395, 7.473], [1.188, 6.043, 6.098], [9.689, 3.949, 5.867], [7.584, 9.522, 12.419], [4.355, 9.692, 11.605], [9.479, 3.786, 12.323], [8.719, 1.295, 9.296], [1.335, 7.807, 10.401], [0.922, 8.047, 12.026], [6.398, 7.084, 8.85], [0.464, 8.085, 16.285], [1.91, 3.632, 13.009], [8.215, 3.253, 13.253], [0.184, 4.588, 9.964], [9.989, 8.858, 12.091], [6.893, 4.106, 12.822], [0.728, 2.283, 11.096], [3.985, 4.706, 6.22], [7.912, 1.676, 13.222], [2.151, 2.539, 11.855], [5.349, 4.508, 5.294], [6.988, 3.467, 7.127], [8.83, 2.726, 10.04], [2.728, 1.137, 12.395], [10.188, 5.199, 8.532], [9.614, 4.097, 7.494], [8.931, 0.165, 10.415], [8.946, 6.193, 8.817], [3.477, 3.138, 6.458], [1.068, 6.664, 12.725], [4.702, 2.614, 8.54], [6.157, 5.114, 11.763], [8.648, 9.306, 11.255], [4.749, 2.9, 10.158], [4.295, 1.884, 7.155], [10.05, 3.366, 10.874], [2.595, 9.152, 6.11], [4.532, 5.652, 7.47], [8.241, 4.316, 5.161], [0.747, 9.041, 8.028], [3.181, 3.152, 10.718], [1.446, 6.753, 16.277], [8.282, 8.233, 10.147], [8.771, 3.614, 14.761], [8.18, 1.117, 6.123], [0.695, 7.567, 5.751], [9.844, 1.242, 8.133], [0.072, 10.287, 5.929], [0.232, 5.026, 5.281], [2.022, 10.257, 10.246], [2.716, 5.594, 5.694], [6.854, 4.629, 5.976], [5.634, 1.477, 6.343], [7.288, 1.22, 8.534], [5.383, 4.379, 10.499], [9.772, 1.103, 6.481], [5.926, 10.368, 15.729], [5.046, 8.304, 6.922], [3.22, 8.6, 8.652], [7.369, 5.939, 11.022], [7.735, 6.798, 9.708], [6.85, 6.189, 6.486], [1.774, 8.952, 9.308], [0.929, 5.877, 7.709], [10.278, 2.436, 5.683], [2.86, 10.169, 11.684], [7.044, 1.832, 7.038], [6.732, 2.907, 18.014], [3.067, 3.111, 21.826], [5.469, 1.301, 18.654], [1.818, 6.603, 23.412], [5.922, 4.858, 23.836], [9.516, 6.617, 18.252], [2.736, 10.112, 19.716], [0.672, 4.854, 23.839], [1.819, 3.106, 23.412], [1.661, 1.358, 19.853], [8.316, 3.105, 21.826], [5.174, 4.695, 16.306], [6.945, 4.834, 19.79], [9.73, 8.353, 22.308], [7.068, 3.106, 23.413], [6.695, 6.653, 18.053], [2.733, 3.126, 19.717], [0.674, 8.354, 23.833], [4.481, 8.358, 22.308], [5.596, 10.107, 22.023], [4.2, 4.87, 20.081], [5.464, 4.978, 18.314], [4.11, 3.035, 18.209], [0.674, 1.356, 23.835], [8.316, 6.609, 21.826], [9.303, 3.236, 18.046], [1.656, 4.93, 19.895], [5.511, 8.385, 18.461], [3.115, 4.859, 23.784], [8.069, 6.609, 19.668], [0.344, 6.602, 22.023], [9.407, 10.085, 18.172], [1.648, 8.357, 19.8], [1.569, 6.591, 17.976], [8.093, 10.11, 19.733], [9.453, 8.386, 20.146], [0.346, 3.106, 22.022], [3.065, 10.105, 21.825], [5.193, 1.151, 16.516], [9.731, 4.854, 22.309], [10.16, 1.577, 16.17], [9.479, 4.802, 20.135], [0.219, 1.359, 18.268], [9.487, 1.408, 20.025], [8.366, 1.359, 23.784], [1.817, 10.104, 23.41], [0.148, 8.439, 18.365], [2.314, 2.204, 15.476], [4.16, 1.367, 20.206], [9.731, 1.356, 22.308], [5.923, 1.356, 23.838], [7.067, 6.607, 23.411], [8.057, 3.111, 19.703], [3.116, 8.356, 23.783], [2.882, 6.639, 19.695], [3.115, 1.358, 23.778], [6.943, 1.395, 20.081], [8.362, 4.857, 23.781], [4.481, 4.857, 22.309], [6.948, 8.331, 19.936], [8.366, 8.356, 23.784], [8.315, 10.107, 21.827], [0.22, 4.877, 18.446], [5.595, 3.106, 22.024], [3.066, 6.606, 21.826], [5.924, 8.359, 23.835], [5.066, 5.952, 12.586], [0.342, 10.105, 22.022], [2.806, 7.178, 15.565], [4.483, 1.356, 22.307], [7.069, 10.106, 23.413], [5.595, 6.608, 22.021], [5.064, 6.699, 15.005], [2.835, 5.615, 11.546], [4.088, 10.068, 18.268], [5.142, 10.446, 14.317], [7.484, 0.302, 15.709], [6.639, 10.167, 18.303], [1.428, 10.172, 17.972], [0.72, 3.4, 14.921], [1.336, 3.148, 18.134], [4.224, 6.674, 18.189], [9.246, 10.24, 14.28], [8.175, 2.332, 16.336], [4.207, 8.334, 20.169], [4.093, 2.897, 16.103], [5.942, 0.362, 12.412], [2.838, 9.84, 15.909], [1.949, 9.182, 12.648], [5.512, 8.876, 16.313]]}, "structure_after_r2SCAN": {"cell_angstrom": [10.5, 10.5, 29.0], "elements": "Si O Si O Si O Si Si O O O Si O Si O O O Si O O O O Si O Si O O O O Si O O O O O O Si Si Si Si Si O O O O O Si O O O O O O O O O Si O O O Si Si O O O Si O Si O O Si Si O O Hf Hf O O Hf O Hf O O O O Hf Hf O Hf O Hf O O Hf O O O O O Hf O Hf O O O O Hf O O O O Hf O O Hf O O Hf Hf O O Hf O Hf Hf O Hf O O O Hf O O O Hf O O O O O O Hf Hf O Sr Sr O O O O O Lu O O Sr Lu O Lu Lu Sr O O", "tags": "010100001111110111111101100110010010111010000111100000100001010011010010121221122121122112221112211121211111221211112211122212121221221222121222111111111111111111", "positions_angstrom": [[3.743, 9.258, 7.259], [0.636, 5.226, 15.668], [0.996, 9.025, 6.418], [5.557, 1.978, 11.007], [5.669, 6.847, 7.425], [3.729, 0.395, 7.473], [1.188, 6.043, 6.098], [9.689, 3.949, 5.867], [7.627, 9.5, 12.381], [4.417, 9.82, 11.308], [9.336, 3.791, 12.256], [8.713, 1.348, 9.28], [1.351, 7.8, 10.365], [0.96, 8.109, 11.977], [6.398, 7.084, 8.85], [0.243, 8.062, 15.739], [1.938, 3.633, 12.973], [8.029, 3.476, 13.215], [0.195, 4.622, 9.975], [10.092, 9.011, 12.02], [6.758, 4.387, 12.776], [0.688, 2.327, 11.094], [3.985, 4.706, 6.22], [7.491, 1.962, 13.348], [2.146, 2.555, 11.8], [5.349, 4.508, 5.294], [6.988, 3.467, 7.127], [8.819, 2.81, 9.944], [2.731, 1.147, 12.302], [10.188, 5.199, 8.532], [9.614, 4.097, 7.494], [8.892, 0.278, 10.451], [8.946, 6.193, 8.817], [3.477, 3.138, 6.458], [0.947, 6.734, 12.697], [4.702, 2.614, 8.54], [6.062, 5.297, 11.616], [8.702, 9.367, 11.225], [4.751, 2.99, 10.128], [4.295, 1.884, 7.155], [10.007, 3.399, 10.85], [2.595, 9.152, 6.11], [4.532, 5.652, 7.47], [8.241, 4.316, 5.161], [0.747, 9.041, 8.028], [3.168, 3.184, 10.661], [1.264, 6.751, 15.767], [8.387, 8.314, 10.064], [8.663, 3.763, 14.677], [8.18, 1.117, 6.123], [0.695, 7.567, 5.751], [9.844, 1.242, 8.133], [0.072, 10.287, 5.929], [0.232, 5.026, 5.281], [1.972, 10.282, 10.187], [2.716, 5.594, 5.694], [6.854, 4.629, 5.976], [5.634, 1.477, 6.343], [7.288, 1.22, 8.534], [5.367, 4.489, 10.359], [9.772, 1.103, 6.481], [5.802, 10.291, 15.324], [5.046, 8.304, 6.922], [3.22, 8.6, 8.652], [7.358, 6.086, 11.007], [7.769, 6.886, 9.678], [6.85, 6.189, 6.486], [1.774, 8.953, 9.288], [0.929, 5.877, 7.709], [10.278, 2.436, 5.683], [2.923, 10.21, 11.55], [7.044, 1.832, 7.038], [6.554, 2.98, 17.554], [2.897, 3.121, 21.281], [5.327, 1.33, 18.167], [1.648, 6.613, 22.868], [5.751, 4.868, 23.291], [9.342, 6.612, 17.718], [2.583, 10.125, 19.168], [0.501, 4.864, 23.294], [1.648, 3.115, 22.867], [1.492, 1.384, 19.282], [8.146, 3.115, 21.282], [4.998, 4.668, 15.811], [6.781, 4.853, 19.297], [9.56, 8.363, 21.763], [6.898, 3.116, 22.868], [6.522, 6.649, 17.527], [2.578, 3.127, 19.133], [0.504, 8.364, 23.288], [4.31, 8.367, 21.763], [5.425, 10.117, 21.478], [4.025, 4.838, 19.529], [5.313, 4.94, 17.807], [3.941, 2.987, 17.622], [0.503, 1.366, 23.29], [8.145, 6.618, 21.281], [9.155, 3.154, 17.532], [1.492, 4.918, 19.293], [5.346, 8.374, 17.984], [2.944, 4.869, 23.24], [7.894, 6.6, 19.13], [0.174, 6.612, 21.478], [9.231, 10.055, 17.611], [1.492, 8.355, 19.337], [1.381, 6.685, 17.471], [7.934, 10.108, 19.201], [9.297, 8.393, 19.61], [0.176, 3.116, 21.477], [2.895, 10.115, 21.28], [5.371, 1.243, 16.029], [9.561, 4.864, 21.764], [9.968, 1.436, 15.663], [9.314, 4.804, 19.586], [0.041, 1.332, 17.769], [9.327, 1.374, 19.504], [8.195, 1.369, 23.239], [1.647, 10.114, 22.865], [0.01, 8.409, 17.911], [2.245, 1.937, 15.191], [3.978, 1.394, 19.677], [9.561, 1.366, 21.764], [5.753, 1.366, 23.293], [6.897, 6.616, 22.866], [7.907, 3.128, 19.172], [2.945, 8.366, 23.238], [2.711, 6.64, 19.155], [2.945, 1.367, 23.233], [6.79, 1.403, 19.569], [8.192, 4.867, 23.236], [4.31, 4.867, 21.764], [6.793, 8.326, 19.427], [8.196, 8.366, 23.24], [8.145, 10.117, 21.282], [0.034, 4.87, 17.883], [5.424, 3.116, 21.479], [2.896, 6.616, 21.281], [5.754, 8.368, 23.29], [4.899, 6.136, 12.314], [0.172, 10.115, 21.478], [2.633, 7.18, 15.097], [4.313, 1.366, 21.762], [6.899, 10.116, 22.869], [5.424, 6.618, 21.476], [4.925, 6.727, 14.68], [2.67, 5.63, 11.469], [3.936, 10.15, 17.719], [4.906, 10.457, 13.982], [7.374, -0.003, 15.199], [6.474, 10.165, 17.803], [1.252, 10.114, 17.474], [0.604, 3.2, 14.845], [1.16, 3.142, 17.484], [4.059, 6.669, 17.673], [9.37, 9.687, 14.48], [7.888, 2.138, 15.796], [4.033, 8.37, 19.623], [4.06, 2.813, 15.48], [6.016, 0.406, 12.266], [2.684, 9.837, 15.352], [2.104, 9.161, 12.549], [5.292, 8.846, 15.891]]}, "run_times": ["melt and quench of 2 cells with the learned potential PET-MAD, 64 runs (162 atoms): 1,963 to 6,374 s each on 4 vCPUs (AMD EPYC, Intel Xeon).", "r²SCAN relaxation, 128 runs (162 atoms): 132 to 959 s each on 16 vCPUs (AMD EPYC, Intel Xeon).", "HSE06 single point, 4 runs (162 atoms): 443 to 1,154 s each on 16 vCPUs (AMD EPYC, Intel Xeon)."]}